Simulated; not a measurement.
{"formula": "LaY2Pt", "space_group": "Pnma", "property": "electric field gradients and quadrupole couplings", "method": {"name": "r²SCAN", "program": "dft", "known_error": "These runs use the DFT code's usual PAW data, as the ground state did."}, "notes": ["The gradients are for atoms at rest. Vzz is the tensor's principal value of largest size. A coupling is the size of eQVzz/h, for the isotope's tabulated quadrupole moment Q (Stone, IAEA, INDC(NDS)-0833, 2021).", "Spin–orbit coupling is left out, which can move the gradients at and beside Pt. In our tests it moved some heavy elements' by next to nothing, and Bi's in Bi₂Se₃ by over half.", "We haven't compared a gradient at Pt with measurement, so the known error doesn't cover it.", "The gradients are those of the magnetic state, whose order, uneven filling of the orbitals or slight distortion can give a site a gradient or an asymmetry that the structure's symmetry forbids. Where it makes a site's atoms differ, the largest is given. An NQR line leaves out the hyperfine field of that order, which would split it."], "caution": "Some of these results are doubtful; see the notes after them.", "values": {"sites": {"La": {"Vzz_1e21_V_per_m2": -7.11, "asymmetry": 0.69, "isotope": "139La", "quadrupole_coupling_size_MHz": 35.4, "highest_NQR_line_MHz": 7.2}, "Y": {"Vzz_1e21_V_per_m2": 5.57, "asymmetry": 0.66}, "Pt": {"Vzz_1e21_V_per_m2": 37.2, "asymmetry": 0.54, "Vzz_axis": "at 23° to its shortest bond (to La)"}}}, "structure": {"cell": {"a": 7.187, "b": 10.037, "c": 6.588}, "sites": [["La", "4c", 0.0325, 0.25, 0.1373], ["Y", "8d", 0.1696, 0.0654, 0.6769], ["Pt", "4c", 0.3815, 0.25, 0.9296]], "relaxed_in": "r²SCAN", "starting_structure": "a calculated one from the Alexandria database"}, "ground_state": {"method": "r²SCAN", "program": "dft", "energy_above_hull_meV_per_atom": null, "magnetic_order": "ferromagnetic"}, "notes_on_the_results": {"notes": ["By Löwdin's projections in the DFT code, Pt's d orbitals hold 8.95 electrons, and dxy + dx²−y² − (dxz + dyz)/2 − dz² is +0.03, with z along the axis of Vzz. These counts move charge from anions to cations, so they compare only between sites with like neighbours, and to about 0.03 electron. A positive imbalance makes Vzz more positive, but uneven p orbitals, which aren't counted, often outweigh it.", "The gradient at Pt is what is left of large parts that cancel.", "At La and Y, a coarser mesh of k-points may change the gradient by up to a quarter, or by 0.04 × 10²¹ V/m² where it is small.", "The remaining notes are on the crystal's structure and ground state.", "DFT often gives a metal weak moments that the real one lacks, so this one's may not be real.", "We don't give the energy above the hull, which is in doubt."]}, "run_times": {"this_property": ["r²SCAN single point with electric field gradients (16 atoms, 420 k-points, spin-polarised): 2.1 min on 16 vCPUs (Intel Xeon).", "r²SCAN single point with electric field gradients on a coarser k-mesh as a check (16 atoms, 200 k-points, spin-polarised): 92 s on 16 vCPUs (Intel Xeon).", "r²SCAN single point (16 atoms, 200 k-points, spin-polarised): 2.2 min on 16 vCPUs (Intel Xeon).", "Together these used 94 vCPU-minutes."]}}